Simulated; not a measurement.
{"formula": "Y2AuAl2", "space_group": "P4/mbm", "property": "optical response and colour of a metal", "method": {"name": "r²SCAN", "program": "dft", "known_error": "In our tests on 21 metals, its reflectance near 633 nm missed the measured one by 4 percentage points in the median, but by 19 to 28 in copper, TiN and AuAl₂, and in an earlier test by 38 in VN."}, "notes": ["The spectrum is that of independent particles, without local fields or spin–orbit coupling. The free electrons' damping isn't calculated, but taken as 0.1 eV. The transitions between bands are smeared by 0.1 eV, and their lifetimes, which would smooth peaks and dips, are left out.", "A reflectance is a flat surface's at normal incidence, and the colour is that of its mirror reflection in daylight. They and ε are means over polarisations. The film is free-standing and has that mean ε, and the sunlight is AM1.5G. The sphere is far smaller than the wavelength, and a value for a range is a mean over photon energy.", "r²SCAN puts the filled d bands of Au too high, so any transitions from them begin too low, in a true metal by some tenths of an eV.", "The lowest plasmon is taken as the first energy at which ε₁ rises through zero with an ε₂ under 2, or under 5 if that zero is sharp. The strongest peak of energy loss can lie far higher. Over 8 eV ε₁ often grazes zero, so the plasmon can be many eV wide, and another zero could have counted. Its energy hasn't been tested against measurement."], "values": {"unscreened_plasma_energy_of_free_electrons_eV": 2.91, "least_unscreened_plasma_energy_over_polarisations_eV": 2.83, "polarisation_of_plasmon_and_onset": "none, as they are those of the mean ε", "lowest_plasmon_eV": 13.41, "interband_onset_eV": null, "reflectance_percent": {"450 nm": 49, "550 nm": 47, "633 nm": 53, "650 nm": 54}, "permittivity_at_633_nm": {"ε1": 0.23, "ε2": 21}, "interband_ε2": {"0.5 eV": 53, "0.75 eV": 29, "1 eV": 18, "1.25 eV": 18, "1.5 eV": 22, "2 eV": 20, "3 eV": 10, "5 eV": 8.9}, "colour_CIELAB": {"L*": 75, "a*": 4, "b*": 0, "C*": 4}, "sunlight_absorbed_by_an_opaque_piece_percent": 48, "daylight_through_a_10_nm_film_percent": 26, "width_of_hyperbolic_range_eV": 0.0, "absorption_of_a_small_sphere_in_water_um2_per_um3": {"400 to 700 nm": 16, "700 to 1350 nm": 6.1}, "mean_interband_ε2_from_800_to_2500_nm": 25}, "structure": {"cell": {"a": 6.858, "c": 4.685}, "sites": [["Y", "4g", 0.1701, 0.6701, 0], ["Au", "2b", 0, 0, 0.5], ["Al", "4h", 0.3643, 0.8643, 0.5]], "relaxed_in": "r²SCAN", "starting_structure": "a calculated one from the Alexandria database"}, "ground_state": {"method": "r²SCAN", "program": "dft", "energy_above_hull_meV_per_atom": 85, "magnetic_order": "none"}, "notes_on_the_results": {"notes": ["The free electrons' plasma energy is 2.91 eV (2.8 across c and 3.1 along c). The mean ε₁ first rises through zero at 0.97 eV, but with an ε₂ of 20 that is too damped to count as a plasmon. The lowest zero that is sharp, or has little loss, is the plasmon at 13.41 eV.", "Up to 8 eV, the mean ε₂ of the transitions between bands has a local peak of 23 at 1.7 eV. It is already over 1 at 0.3 eV, the lowest energy that is looked at, so no onset is given. A clear window, in which it stays under 1 just above the plasmon, is looked for only where the plasmon lies under 5 eV.", "At 633 nm, by axis, ε is 0.57 + 26i across c and −0.43 + 11i along c. Depending on the polarisation, it reflects 58% across c and 44% along c, a contrast of 14 points.", "The absorption of a small sphere of it in water has no strong, clear peak between 0.5 and 5 eV, but rises to 59 μm² per μm³ by 5 eV. The sphere's plasmon needs ε₁ near −3.5 and a small ε₂.", "From 2.35 eV to 4.78 eV, ε₁ is negative for one polarisation and positive for another, and that is the widest of several such stretches. But to count as hyperbolic it has to be larger in size than ε₂ in both, and no such range is 0.05 eV wide. Within that stretch it comes nearest at 2.84 eV, where ε is −5.8 + 14i across c and 5.5 + 7.4i along c.", "The remaining notes are on the crystal's structure and ground state.", "Another structure of this formula, one from Alexandria in space group C2/m, lies 61 meV per atom below the crystal."]}, "run_times": {"this_property": ["r²SCAN single point with independent-particle optics (10 atoms, 300 k-points, 150-point k-mesh for the optics, 131 bands, k·p interpolation between the k-points): 2.6 min on 4 vCPUs (Intel Xeon)."]}}